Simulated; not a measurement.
{"material": "amorphous SiO₂/largely crystalline HfO₂ with an oxide layer of 50% Ac and 50% Tl, at 3.6×10¹⁴ cations/cm²", "family": "thinner and thicker dipole layers between amorphous silica and largely crystalline hafnia", "design": {"dopant": "Ac", "codopant": "Tl", "share": 50, "cations": 4}, "added_cations_1e14_per_cm2": {"Ac": 1.81, "Tl": 1.81}, "method": "Learned potentials made this structure. NEP89 quenched the two films, and PET-MAD relaxed them, and then, with every mass set to 25 u, melted the middle of the stack at 5000 K, held it at 3200 K for 4.5 ps, cooled it to 1400 K in 9 ps and then to 100 K, and relaxed it. r²SCAN at 500 eV (PAW, Γ point, dipole correction) then relaxed it for up to 12 steps, towards 0.12 eV/Å. Atoms tagged 0 stayed where the potentials put them, and those tagged 2 moved as one body. The undoped stacks' and crystalline oxides' values were calculated beforehand in the DFT code, with the same PAW files. A threshold shift is the vacuum step of a blank, which is the same stack with a layer of HfO₂, less this stack's. The blank's layer has as many cations as this one. What HSE06 adds to the blank is taken from a blank with eight. No cell was tested for whether bonds still join the silica to the hafnia.", "check_against_measurements": "At this dose the method failed its check. With La, Al and Y, mean shifts from the blank were 0.165 V off, where predicting no shift gives 0.166, though the three came out in the measured order. From the stack with no layer, which wasn't the check's zero, they were 0.05 V off. The measured values were interpolated or scaled from other doses, and the other elements and quantities are unchecked at this one. No measured shift was compared for Ac. No measured shift was compared for Tl.", "limits": "There is no silicon channel, gate metal or fixed charge, and the layer was put at the interface by hand. The potentials have no explicit long-range electrostatics. PET-MAD's energies favour large dipoles more than r²SCAN's do, so it probably exaggerates differences between layers. The slab's free faces can set its gap. The melt's height is fixed by an assumed volume for each oxide, which the added thickness mostly repeats.", "note": "This is one small glass. Its step scatters from glass to glass by 0.6 to 1.2 V, depending on the layer, so only the mean of many is a prediction. A state's shares are as the DFT code divides it among the atoms, and another division would give other shares.", "zero_of_the_shifts": "The blank only adds HfO₂ to HfO₂, which should shift nothing, yet its vacuum step lies 0.21 ± 0.05 V from that of the stack with no layer, for an unknown cause. So the zero of these shifts is unsure by about that much, and those from the blank were mostly more negative than the measured ones.", "threshold_shift_of_all_cells_V": {"mean": -0.551, "standard_error": 0.073, "cells": 127, "mean_from_the_stack_with_no_layer": -0.332}, "r2SCAN": {"vacuum_step_hafnia_less_silica_eV": -0.009, "slab_gap_eV": 4.09, "highest_filled_state_shares": {"Si": 0.0, "O": 0.96, "Hf": 0.04, "Ac": 0.0, "Tl": 0.0}, "lowest_empty_state_shares": {"Si": 0.07, "O": 0.42, "Hf": 0.0, "Ac": 0.0, "Tl": 0.51}, "threshold_shift_V": -0.923, "largest_force_left_eV_per_angstrom": 0.083, "dopants": {"Ac": {"effective_coordination_number": 4.93, "oxygen_bond_angstrom": 2.485, "share_of_its_oxygens_on_Si": 0.36, "share_of_its_oxygens_on_Hf": 0.82}, "Tl": {"effective_coordination_number": 3.99, "oxygen_bond_angstrom": 2.642, "share_of_its_oxygens_on_Si": 0.89, "share_of_its_oxygens_on_Hf": 0.33}}, "Si_O_Si_bridges": 45, "oxygens_on_one_Si": 7, "O_O_bonds": 0}, "structure_from_the_learned_potentials": {"cell_angstrom": [10.5, 10.5, 28.0], "elements": "Si O Si O O Si Si O Si O O O O Si O Si O O O O Si O Si O O Si Si Si O O O O Si O O Si O O O Si O O O Si O Si O O O O O O O Si Si O O O O O O O Si Si Si O Si O O Si O O O Hf O O O Hf Hf O Hf O O O O O O O O O O Hf O O O Hf O O O Hf O O O O O Hf O O O Hf O Hf O Hf Hf O Hf O O O O O Hf Hf O Hf Hf O O O Hf O Hf Hf O O Hf O O O Hf O Hf Hf Ac Ac Tl O Tl O O O", "tags": "00001100011011111111101000011110101011010100110101001100111000000000110012211121221212212221111111212211222122122122121112221111221221122122211111111111", "positions_angstrom": [[4.75, 7.036, 8.724], [2.42, 5.132, 5.978], [0.911, 1.338, 6.243], [9.968, 1.146, 5.474], [8.322, 0.409, 12.256], [8.485, 4.871, 9.8], [4.015, 5.354, 6.356], [6.361, 6.863, 8.934], [9.177, 10.267, 5.907], [10.433, 8.246, 10.096], [6.496, 0.397, 14.354], [8.077, 5.046, 8.076], [3.12, 0.511, 14.282], [4.68, 0.66, 10.668], [7.432, 3.92, 10.604], [0.545, 8.425, 11.62], [1.289, 6.208, 9.186], [10.274, 4.963, 15.698], [4.26, 0.981, 9.14], [2.268, 8.759, 9.258], [1.123, 4.592, 9.403], [4.184, 5.686, 7.964], [3.206, 8.531, 10.56], [8.884, 2.545, 8.189], [4.571, 6.675, 5.568], [6.017, 2.934, 6.331], [1.333, 4.062, 6.572], [7.734, 1.166, 13.609], [2.171, 8.333, 11.77], [0.148, 4.677, 12.716], [4.328, 9.608, 10.985], [9.097, 10.41, 7.547], [0.959, 3.38, 12.124], [2.568, 8.235, 5.587], [4.023, 1.526, 11.844], [8.727, 3.839, 7.215], [0.175, 9.932, 12.09], [6.322, 0.911, 10.26], [7.56, 3.459, 6.126], [9.364, 5.787, 12.528], [10.188, 4.301, 6.578], [6.994, 2.453, 12.906], [1.618, 2.688, 5.737], [0.97, 7.788, 8.94], [10.019, 4.328, 9.576], [9.747, 0.686, 11.571], [4.386, 8.223, 7.664], [10.456, 2.112, 11.932], [6.209, 0.022, 7.582], [9.642, 0.692, 9.953], [0.701, 8.116, 7.405], [10.209, 9.089, 5.386], [1.709, 3.908, 10.759], [3.408, 1.815, 13.328], [6.171, 10.5, 5.952], [0.667, 1.459, 7.842], [8.781, 6.042, 10.954], [2.096, 2.802, 13.155], [4.05, 7.19, 10.192], [5.818, 1.536, 5.491], [7.659, 10.104, 5.377], [1.819, 3.884, 8.093], [4.148, 8.184, 6.041], [5.887, 1.155, 8.692], [1.2, 8.951, 6.101], [4.926, 4.071, 5.938], [9.696, 1.158, 8.433], [5.078, 9.391, 5.451], [2.175, 2.692, 16.762], [6.936, 3.906, 12.226], [1.77, 10.483, 6.112], [5.759, 2.565, 7.901], [2.267, 7.961, 18.992], [4.307, 2.61, 22.199], [0.306, 9.613, 20.611], [1.661, 6.172, 17.2], [9.102, 6.506, 14.018], [3.678, 9.473, 18.367], [6.972, 7.86, 21.096], [4.226, 4.638, 17.526], [4.309, 6.108, 22.198], [3.163, 0.86, 22.621], [7.629, 3.615, 16.353], [5.606, 7.858, 22.568], [7.244, 7.839, 18.972], [0.308, 6.112, 20.61], [5.557, 9.612, 20.612], [0.114, 7.114, 12.453], [0.354, 4.359, 22.565], [8.082, 2.61, 20.807], [8.085, 6.11, 20.805], [0.765, 4.096, 17.284], [4.617, 7.444, 18.047], [2.327, 9.628, 16.995], [5.026, 9.561, 16.761], [3.223, 6.034, 18.519], [10.052, 2.433, 17.174], [10.255, 10.025, 17.504], [8.413, 4.36, 22.618], [8.76, 6.119, 18.855], [5.554, 2.611, 20.612], [3.165, 7.861, 22.62], [4.507, 2.503, 14.28], [9.842, 7.808, 18.662], [0.303, 2.609, 20.608], [9.558, 2.609, 22.195], [3.162, 4.36, 22.623], [9.011, 1.35, 14.558], [5.604, 4.359, 22.568], [9.561, 9.609, 22.199], [7.789, 0.981, 18.817], [9.558, 6.109, 22.196], [0.356, 0.861, 22.568], [6.385, 7.757, 17.016], [1.722, 4.36, 21.095], [2.835, 9.611, 20.808], [4.905, 0.655, 15.476], [5.557, 6.109, 20.611], [7.664, 9.225, 16.805], [8.162, 6.442, 16.991], [2.112, 4.25, 18.969], [8.415, 0.862, 22.623], [4.309, 9.61, 22.197], [6.972, 0.86, 21.097], [0.581, 8.149, 15.452], [8.566, 9.604, 18.47], [0.713, 6.42, 14.585], [4.934, 1.92, 16.966], [2.832, 2.611, 20.81], [2.836, 6.109, 20.808], [3.578, 2.678, 18.18], [5.605, 0.862, 22.57], [1.721, 0.859, 21.093], [0.883, 8.265, 17.414], [9.78, 4.448, 18.566], [8.084, 9.61, 20.814], [1.723, 7.86, 21.094], [3.195, 0.846, 18.944], [8.414, 7.857, 22.622], [0.356, 7.861, 22.566], [6.971, 4.36, 21.094], [7.324, 4.468, 19.022], [8.094, 5.283, 15.392], [8.283, 2.898, 18.11], [0.508, 0.804, 15.658], [4.463, 4.791, 14.914], [6.276, 7.22, 11.79], [6.282, 6.377, 15.415], [7.694, 7.428, 7.165], [8.141, 4.682, 13.043], [2.524, 5.831, 14.356], [5.603, 4.72, 12.557]]}, "structure_after_r2SCAN": {"cell_angstrom": [10.5, 10.5, 28.0], "elements": "Si O Si O O Si Si O Si O O O O Si O Si O O O O Si O Si O O Si Si Si O O O O Si O O Si O O O Si O O O Si O Si O O O O O O O Si Si O O O O O O O Si Si Si O Si O O Si O O O Hf O O O Hf Hf O Hf O O O O O O O O O O Hf O O O Hf O O O Hf O O O O O Hf O O O Hf O Hf O Hf Hf O Hf O O O O O Hf Hf O Hf Hf O O O Hf O Hf Hf O O Hf O O O Hf O Hf Hf Ac Ac Tl O Tl O O O", "tags": "00001100011011111111101000011110101011010100110101001100111000000000110012211121221212212221111111212211222122122122121112221111221221122122211111111111", "positions_angstrom": [[4.75, 7.036, 8.724], [2.42, 5.132, 5.978], [0.911, 1.338, 6.243], [9.968, 1.146, 5.474], [8.261, 0.538, 12.188], [8.502, 4.952, 9.746], [4.015, 5.354, 6.356], [6.361, 6.863, 8.934], [9.177, 10.267, 5.907], [10.441, 8.35, 10.042], [6.519, 0.682, 14.273], [8.077, 5.046, 8.076], [3.172, 0.74, 14.187], [4.63, 0.717, 10.616], [7.422, 4.043, 10.523], [0.555, 8.533, 11.563], [1.281, 6.222, 9.171], [10.15, 5.322, 15.492], [4.246, 0.958, 9.066], [2.286, 8.752, 9.214], [1.123, 4.612, 9.385], [4.184, 5.686, 7.964], [3.221, 8.582, 10.528], [8.884, 2.545, 8.189], [4.571, 6.675, 5.568], [6.017, 2.934, 6.331], [1.333, 4.062, 6.572], [7.735, 1.423, 13.488], [2.176, 8.523, 11.736], [0.029, 4.718, 12.577], [4.344, 9.662, 10.953], [9.097, 10.41, 7.547], [0.895, 3.464, 12.045], [2.568, 8.235, 5.587], [3.894, 1.642, 11.691], [8.727, 3.839, 7.215], [0.099, 9.99, 12.086], [6.276, 0.974, 10.265], [7.56, 3.459, 6.126], [9.381, 5.942, 12.389], [10.188, 4.301, 6.578], [6.972, 2.656, 12.737], [1.618, 2.688, 5.737], [0.97, 7.788, 8.94], [10.021, 4.352, 9.542], [9.702, 0.748, 11.539], [4.386, 8.223, 7.664], [10.459, 2.163, 11.792], [6.209, 0.022, 7.582], [9.611, 0.663, 9.927], [0.701, 8.116, 7.405], [10.209, 9.089, 5.386], [1.732, 3.959, 10.728], [3.386, 2.01, 13.193], [6.171, 10.5, 5.952], [0.667, 1.459, 7.842], [8.809, 6.177, 10.808], [2.005, 2.914, 13.121], [4.054, 7.23, 10.189], [5.818, 1.536, 5.491], [7.659, 10.104, 5.377], [1.819, 3.884, 8.093], [4.148, 8.184, 6.041], [5.887, 1.155, 8.692], [1.2, 8.951, 6.101], [4.926, 4.071, 5.938], [9.696, 1.158, 8.433], [5.078, 9.391, 5.451], [2.185, 3.189, 16.466], [6.89, 4.116, 12.11], [1.77, 10.483, 6.112], [5.759, 2.565, 7.901], [2.169, 8.403, 18.681], [4.233, 3.084, 21.854], [0.233, 10.087, 20.266], [1.59, 6.616, 16.806], [9.075, 6.829, 13.772], [3.6, 9.919, 18.144], [6.899, 8.334, 20.751], [4.196, 5.087, 17.325], [4.236, 6.582, 21.853], [3.09, 1.334, 22.276], [7.542, 3.99, 16.074], [5.532, 8.332, 22.223], [7.165, 8.297, 18.649], [0.235, 6.586, 20.265], [5.484, 10.086, 20.267], [0.224, 7.136, 12.28], [0.28, 4.834, 22.22], [8.009, 3.084, 20.462], [8.012, 6.584, 20.46], [0.68, 4.482, 17.027], [4.523, 7.883, 17.747], [2.295, 10.079, 16.728], [5.023, 10.032, 16.65], [3.13, 6.504, 18.192], [10.017, 2.84, 16.947], [10.2, 10.469, 17.203], [8.34, 4.834, 22.273], [8.691, 6.559, 18.528], [5.481, 3.085, 20.267], [3.091, 8.335, 22.275], [4.514, 2.779, 14.023], [9.765, 8.245, 18.32], [0.23, 3.083, 20.263], [9.485, 3.083, 21.85], [3.089, 4.834, 22.278], [9.044, 1.717, 14.338], [5.531, 4.833, 22.223], [9.488, 10.083, 21.854], [7.711, 1.416, 18.494], [9.484, 6.583, 21.85], [0.283, 1.335, 22.222], [6.312, 8.172, 16.718], [1.648, 4.834, 20.75], [2.761, 10.085, 20.463], [4.935, 1.061, 15.345], [5.484, 6.583, 20.266], [7.61, 9.62, 16.471], [8.063, 6.872, 16.687], [2.029, 4.724, 18.66], [8.342, 1.336, 22.278], [4.235, 10.084, 21.852], [6.898, 1.334, 20.752], [0.552, 8.597, 15.143], [8.496, 10.036, 18.124], [0.697, 6.768, 14.489], [4.903, 2.415, 16.758], [2.758, 3.085, 20.465], [2.762, 6.583, 20.463], [3.533, 3.153, 17.964], [5.531, 1.336, 22.225], [1.648, 1.333, 20.748], [0.813, 8.745, 17.103], [9.712, 4.894, 18.308], [8.01, 10.084, 20.469], [1.65, 8.334, 20.749], [3.054, 1.311, 18.656], [8.341, 8.331, 22.277], [0.282, 8.335, 22.221], [6.897, 4.834, 20.749], [7.249, 4.928, 18.689], [7.979, 5.664, 15.129], [8.231, 3.328, 17.83], [0.614, 1.239, 15.4], [4.361, 5.07, 14.755], [6.309, 7.411, 11.88], [6.175, 6.77, 15.109], [7.744, 7.506, 7.263], [8.065, 4.947, 12.926], [2.441, 6.129, 14.07], [5.563, 4.952, 12.38]]}, "run_times": ["melt and quench of 2 cells with the learned potential PET-MAD, 64 runs (152 atoms): 2,760 to 8,044 s each on 4 vCPUs (AMD EPYC).", "r²SCAN relaxation, 127 runs (152 atoms): 263 to 1,882 s each on 16 vCPUs (AMD EPYC, Intel Xeon).", "HSE06 single point, 4 runs (152 atoms): 665 to 1,235 s each on 16 vCPUs (AMD EPYC, Intel Xeon)."]}